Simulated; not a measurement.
{"formula": "LaY2Ir2PtZn3", "space_group": "Amm2", "property": "plasma frequency and Fermi velocity", "method": {"name": "r²SCAN", "program": "The DFT code and BoltzTraP2 26.3.1", "known_error": "In our tests on 28 metals, its plasma frequencies missed the measured ones by 13% in the median and were mostly too high, most of all in the magnets Fe and FeSn, at 1.7 and 2.6 times the measured."}, "notes": ["BoltzTraP2 interpolated the bands from 1368 irreducible k-points. The sums over the Fermi surface are at 300 K, without spin–orbit coupling. The plasma frequency is Drude's, unscreened. All electrons are taken to have one mean free path λ, which isn't calculated. Correlations that make electrons heavier are left out."], "values": {"plasma_frequency_eV": 3.41, "rms_fermi_velocity_1e5_m_per_s": 4.19, "resistivity_times_mean_free_path_1e-16_ohm_m2": 19.1, "lowest_plasma_frequency_eV": 2.93, "highest_plasma_frequency_eV": 4.14, "resistivity_times_mean_free_path_along_best_axis_1e-16_ohm_m2": 12.6, "resistivity_times_mean_free_path_along_worst_axis_1e-16_ohm_m2": 27.0}, "structure": {"cell": {"a": 3.919, "b": 12.503, "c": 7.24}, "sites": [["La", "2a", 0, 0, 0], ["Y", "4d", 0, 0.205, 0.3786], ["Ir", "4e", 0.5, 0.1692, 0.0818], ["Pt", "2a", 0, 0, 0.5797], ["Zn", "2b", 0.5, 0, 0.3448], ["Zn", "4e", 0.5, 0.1282, 0.7026]], "relaxed_in": "r²SCAN", "starting_structure": "a calculated one from the Open Quantum Materials Database"}, "ground_state": {"method": "r²SCAN", "program": "dft", "energy_above_hull_meV_per_atom": 19, "magnetic_order": "none"}, "notes_on_the_results": {"notes": ["The plasma frequency is 4.14 eV along a, 3.02 along c and 2.93 along b, with a root mean square of 3.41. On their own k-mesh, these sums have 0.50 states per eV and atom at the Fermi level.", "The resistivity times λ is 12.6 × 10⁻¹⁶ Ω m² along a, 24.5 along c and 27.0 along b, with a harmonic mean of 19.1."]}, "run_times": {"this_property": ["r²SCAN single point with band energies (9 atoms, 240 k-points, bands at 80 k-points): 28 s on 4 vCPUs (AMD EPYC).", "r²SCAN single point with band energies, 6 runs (9 atoms, 240 k-points): from 13 s (bands at 198 k-points) to 52 s (bands at 1,368 k-points) on 16 vCPUs (AMD EPYC), summing to 2.7 min.", "BoltzTraP2, band interpolation and Boltzmann transport, 4 runs (9 atoms): from 4 s (5 bands, 80 irreducible k-points) to 16 s (6 bands, 1,368 irreducible k-points) on 4 vCPUs (AMD EPYC), summing to 31 s.", "Together these used 48 vCPU-minutes."]}}